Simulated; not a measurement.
{"material": "amorphous Sn₃₉Zn₃₁Ge₃₀ oxide", "family": "amorphous oxide semiconductors", "design": {"base": "Zn", "second": "Sn", "second_percent": 39, "third": "Ge", "third_percent": 30, "fourth": null, "fourth_percent": 0}, "nominal_atomic_percent": {"Ge": 11.15, "O": 62.83, "Sn": 14.5, "Zn": 11.52}, "method": "One cell of this glass, which learned potentials quenched from the melt and DFT then relaxed. One cell's values scatter about the glass's. Springs kept the hot anions from pairing. So fast a quench leaves more disorder than a real glass has, and the composition may really crystallise or unmix. VASP then calculated the cells in r²SCAN+rVV10 at one k-point, without spin. A cell counts as relaxed if no force is over 0.15 eV/Å. A learned potential proposes how the ions follow a strain or a field, and directions in which it slides are pinned. That can leave one cell's modulus a fifth too high. The moduli are Voigt's averages, an upper bound. Neighbours are counted within 1.32 times the cation's usual distance to its three nearest anions, and their means are over the cations. The mean bond length averages each kind of bond's median. The formation energy is from the elements' crystals and molecules, whose runs had their own cutoff and k-meshes, with no correction. The electrons' responses are plain r²SCAN's. ε∞ is from our DFT code, by perturbation theory on a 3×3×3 mesh, with the cells as VASP had relaxed them. The ions' part of κ is VASP's, with Born charges from a finite field at one k-point. The spectrum is VASP's, of independent electrons on a 3×3×3 mesh, with the empty bands raised by HSE06's shift. Tauc's line is fitted where α is 30,000 to 200,000 per cm, and no gap is given where it ends well below the cells' lowest transitions. The index is at 633 nm, from our DFT code's ε∞, with that spectrum's dispersion.", "check_against_measurements": {"summary": "Against measurements on dense films and bulk glasses of oxides and oxynitrides, this method's mean error, and its root-mean-square error in a change, were: density 1% low and 5% (45 cases); Young's modulus 18% low and 21% (29 cases); index 1% high and 3% (34 cases); dielectric constant κ 3% low and 37% (76 cases); Tauc gap 13% low and 23% (31 cases, and 1 with no value). Over amorphous materials of all sorts, they were 1% high and 2% for 50 bond lengths, and 1% high and 13% for 53 coordination numbers. No formation energy or thermal conductivity was compared. Those cases had ε∞ from VASP's finite field at one k-point, so the index and κ with our DFT code's ε∞ haven't been compared with measurements.", "properties": {"density": {"bar": "met", "least_change_taken_as_resolved": "12%"}, "Young's modulus": {"bar": "missed, with an error in a change of 21% (23% among films), against a bar of 11% and 64% for predicting no change", "least_change_taken_as_resolved": "26%"}, "refractive index": {"bar": "missed, with an error in a change of 4.1% among films, against a bar of 3.5% and 19% for predicting no change", "least_change_taken_as_resolved": "7%"}, "dielectric constant κ": {"bar": "missed, with an error in a change of 37% (45% among films), against a bar of 15% and 90% for predicting no change", "least_change_taken_as_resolved": "57%"}, "mean bond length": {"bar": "missed, with an error in a change of 2.7% among films, against a bar of 2% and 22% for predicting no change", "least_change_taken_as_resolved": "4%"}, "mean coordination number": {"bar": "missed, with an error in a change of 13% (15% among films), against a bar of 10% and 69% for predicting no change", "least_change_taken_as_resolved": "17%"}}}, "atoms_in_the_cell": {"Ge": 11, "O": 64, "Sn": 15, "Zn": 12}, "density_g_per_cm3": 5.717, "youngs_modulus_gpa": 95.821, "mean_coordination": 4.921, "mean_bond_length_angstrom": 1.977, "formation_energy_ev_per_atom": -1.698, "static_dielectric_constant": 13.195, "refractive_index": 2.025, "bulk_modulus_gpa": 96.398, "shear_modulus_gpa": 35.906, "electronic_dielectric_constant": 3.928, "hse06_gap_between_levels_at_gamma_ev": 2.537, "failures": [], "structure_from_the_learned_potential": {"cubic_cell_side_angstrom": 10.851, "positions_angstrom": {"Ge": [[1.538, 5.834, 0.878], [1.743, 10.034, 4.293], [7.247, 10.42, 8.462], [1.247, 2.351, 7.436], [3.829, 1.82, 6.566], [5.099, 6.272, 7.915], [5.091, 4.105, 4.106], [2.458, 7.346, 7.189], [9.115, 7.123, 7.766], [3.255, 2.148, 0.746], [5.534, 0.022, 0.202]], "O": [[9.124, 10.146, 5.58], [9.725, 1.093, 0.955], [8.853, 0.397, 8.255], [1.078, 4.362, 0.069], [8.765, 3.701, 7.026], [1.046, 9.561, 5.829], [7.496, 8.038, 1.378], [3.159, 6.07, 0.251], [9.923, 8.632, 8.117], [8.706, 6.951, 6.078], [6.585, 1.839, 3.445], [0.056, 1.482, 6.314], [1.609, 1.765, 0.269], [1.197, 4.114, 7.507], [2.33, 2.565, 5.831], [9.555, 3.826, 9.918], [1.623, 5.962, 2.623], [1.926, 6.757, 5.584], [0.829, 10.287, 8.681], [5.364, 9.118, 10.773], [3.678, 5.155, 4.392], [4.81, 2.98, 7.498], [0.702, 0.395, 3.482], [5.869, 0.403, 9.218], [6.045, 10.263, 4.505], [6.33, 5.069, 8.058], [10.109, 9.214, 0.417], [4.668, 2.539, 4.868], [9.122, 1.997, 3.994], [3.881, 0.669, 10.783], [10.158, 8.661, 3.18], [2.063, 8.706, 3.215], [2.68, 1.513, 8.063], [6.4, 4.61, 5.228], [2.258, 9.203, 10.69], [8.178, 6.65, 9.185], [10.358, 5.939, 7.858], [7.718, 9.325, 9.72], [8.19, 10.619, 2.863], [5.722, 4.552, 2.541], [3.663, 2.204, 2.417], [1.577, 7.29, 8.697], [0.489, 3.208, 2.526], [6.581, 1.352, 0.6], [5.176, 10.37, 2.042], [4.471, 7.502, 2.025], [3.469, 5.834, 7.477], [7.193, 2.881, 8.954], [7.231, 1.562, 6.402], [4.704, 0.367, 6.656], [3.267, 0.03, 4.52], [9.302, 5.897, 2.392], [6.844, 9.555, 7.042], [7.313, 7.671, 3.959], [0.342, 4.188, 4.899], [5.724, 7.321, 6.689], [5.044, 7.088, 9.505], [4.593, 8.174, 4.482], [4.229, 3.33, 10.7], [8.617, 3.425, 1.487], [0.282, 6.927, 0.288], [3.461, 8.751, 7.269], [6.675, 5.644, 0.266], [0.17, 2.045, 8.842]], "Sn": [[4.766, 0.911, 3.525], [9.536, 7.701, 1.61], [7.801, 0.613, 4.774], [3.044, 7.073, 3.774], [0.21, 2.199, 4.289], [6.869, 7.664, 10.358], [7.997, 1.616, 1.983], [0.494, 8.636, 9.779], [5.04, 9.321, 6.164], [10.485, 10.361, 7.042], [5.994, 8.704, 2.94], [3.737, 7.998, 0.162], [9.099, 2.376, 8.51], [6.72, 3.413, 6.872], [10.623, 2.843, 0.67]], "Zn": [[0.372, 4.85, 9.147], [2.167, 0.385, 9.667], [7.686, 4.692, 9.724], [5.32, 2.346, 9.345], [7.609, 4.994, 1.956], [6.884, 6.512, 5.396], [4.891, 4.923, 0.756], [10.156, 10.437, 2.203], [10.764, 4.994, 3.199], [2.287, 4.674, 5.838], [10.215, 4.764, 6.389], [8.996, 8.423, 4.678]]}}, "structure_relaxed_by_dft": {"cubic_cell_side_angstrom": 10.842, "positions_angstrom": {"Ge": [[1.534, 5.829, 0.875], [1.734, 10.015, 4.276], [7.256, 10.417, 8.452], [1.247, 2.36, 7.436], [3.824, 1.802, 6.561], [5.09, 6.251, 7.899], [5.092, 4.076, 4.094], [2.446, 7.332, 7.191], [9.1, 7.121, 7.754], [3.247, 2.163, 0.746], [5.543, 0.034, 0.195]], "O": [[9.111, 10.129, 5.584], [9.704, 1.095, 0.933], [8.86, 0.404, 8.242], [1.089, 4.351, 0.069], [8.766, 3.669, 7.001], [1.055, 9.546, 5.829], [7.489, 8.045, 1.379], [3.153, 6.068, 0.239], [9.909, 8.632, 8.1], [8.709, 6.91, 6.058], [6.578, 1.857, 3.448], [0.055, 1.477, 6.315], [1.6, 1.752, 0.287], [1.203, 4.122, 7.505], [2.318, 2.557, 5.818], [9.549, 3.839, 9.913], [1.629, 5.956, 2.621], [1.922, 6.751, 5.575], [0.834, 10.28, 8.669], [5.352, 9.116, 10.758], [3.69, 5.145, 4.391], [4.809, 2.976, 7.486], [0.687, 0.393, 3.478], [5.879, 0.411, 9.209], [6.039, 10.256, 4.51], [6.342, 5.065, 8.043], [10.104, 9.221, 0.427], [4.659, 2.514, 4.875], [9.122, 1.996, 4.006], [3.887, 0.69, 10.766], [10.165, 8.647, 3.189], [2.063, 8.686, 3.195], [2.681, 1.519, 8.061], [6.41, 4.574, 5.215], [2.243, 9.2, 10.694], [8.172, 6.661, 9.185], [10.344, 5.937, 7.854], [7.721, 9.337, 9.737], [8.18, 10.613, 2.856], [5.716, 4.56, 2.534], [3.689, 2.225, 2.416], [1.568, 7.278, 8.71], [0.497, 3.199, 2.521], [6.569, 1.382, 0.613], [5.182, 10.37, 2.033], [4.466, 7.495, 2.015], [3.451, 5.808, 7.48], [7.189, 2.875, 8.955], [7.204, 1.536, 6.408], [4.675, 0.331, 6.672], [3.246, 0.048, 4.495], [9.285, 5.903, 2.405], [6.844, 9.498, 7.061], [7.298, 7.668, 3.958], [0.339, 4.193, 4.893], [5.702, 7.287, 6.648], [5.04, 7.092, 9.48], [4.568, 8.192, 4.467], [4.203, 3.357, 10.676], [8.622, 3.437, 1.495], [0.255, 6.903, 0.278], [3.476, 8.721, 7.287], [6.666, 5.655, 0.269], [0.178, 2.047, 8.852]], "Sn": [[4.768, 0.905, 3.524], [9.524, 7.702, 1.616], [7.798, 0.608, 4.772], [3.048, 7.057, 3.77], [0.225, 2.201, 4.293], [6.86, 7.671, 10.349], [7.996, 1.627, 1.988], [0.483, 8.638, 9.772], [5.045, 9.292, 6.166], [10.483, 10.356, 7.031], [5.985, 8.698, 2.933], [3.73, 7.992, 0.145], [9.099, 2.382, 8.52], [6.719, 3.395, 6.872], [10.616, 2.84, 0.664]], "Zn": [[0.396, 4.872, 9.142], [2.169, 0.387, 9.663], [7.681, 4.697, 9.726], [5.299, 2.352, 9.341], [7.596, 4.998, 1.966], [6.885, 6.473, 5.375], [4.887, 4.926, 0.758], [10.148, 10.433, 2.19], [10.753, 4.986, 3.186], [2.29, 4.67, 5.833], [10.189, 4.783, 6.37], [8.991, 8.404, 4.683]]}}, "run_times": ["r²SCAN response to a field in our DFT code, 4 runs (97 to 102 atoms): 27 to 30 s each on one H100."]}